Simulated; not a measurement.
{"formula": "BeSe", "space_group": "P4_2/mnm", "property": "surface energy and band edges", "of": {"face": "(1 0 0)", "termination": "Be, with Se at 0.14 Å beneath it as cut"}, "method": {"name": "r²SCAN on a slab, with HSE06 for the band edges that are marked so", "program": "dft", "known_error": "In our tests on ten faces, ionisation energies were on average 0.4 eV off in HSE06 and 0.8 in r²SCAN, and up to 1.1 and 1.7 too low (MgO), and seven faces' affinities 0.3 and 0.4 eV off on average, and up to 0.9 and 1.2; the surface energy is untested."}, "notes": ["The cut breaks 8.7 Be–Se (2.26 Å) bonds per nm², for the two new faces together.", "The slab is bare and stoichiometric. A learned potential (PET-OMat) chose its cut and starting positions, from which r²SCAN relaxed it, with its middle held. A reconstruction may have been missed.", "The remaining notes are on the crystal's structure and ground state.", "The gap in r²SCAN is typically 20 to 30% too narrow, by our tests."], "values": {"surface_energy_J_per_m2": 0.34, "ionisation_energy_eV": 6.24, "electron_affinity_eV": 2.9, "ionisation_energy_hse06_eV": 6.52, "electron_affinity_hse06_eV": 2.79, "gap_at_face_eV": 3.33, "tensile_surface_stress_averaged_over_directions_N_per_m": 0.6, "outer_atoms_move_out_from_slab_middle_A": {"Be": -0.56}}, "structure": {"cell": {"a": 6.267, "c": 3.666}, "sites": [["Be", "4f", 0.1691, 0.1691, 0], ["Se", "4g", 0.191, 0.809, 0]], "relaxed_in": "r²SCAN", "starting_structure": "a calculated one from the Alexandria database", "slab": {"atoms": 24, "thickness_A": 18.8, "surface_cell": {"a": 3.67, "b": 6.27, "gamma": 90.0}}}, "ground_state": {"method": "r²SCAN", "program": "dft", "energy_above_hull_meV_per_atom": 62, "magnetic_order": "none"}, "notes_on_the_results": {"notes": ["The remaining notes are on the crystal's structure and ground state.", "The crystal lies 62 meV per atom above another structure of this formula, one from the Materials Project in space group F-43m."]}, "run_times": {"this_property": ["The learned potential PET-OMat, first guess at the structure, which DFT may not use (8 atoms): 7 s on 4 vCPUs (AMD EPYC).", "The learned potential PET-OMat, screening and relaxations of candidate slabs, 3 runs (at most 128 atoms): from 26 s (1 face) to 3.7 min (13 faces) on 16 vCPUs, summing to 4.7 min.", "r²SCAN relaxation in a fixed cell, 5 runs (cell with vacuum): from 4 s (16 atoms, 15 k-points, 4 steps) to 30 s (40 atoms, 10 k-points, 4 steps) on 16 vCPUs, summing to 71 s.", "r²SCAN relaxation in a fixed cell (24 atoms, 9 k-points, cell with vacuum, 4 steps): 30 s on 4 vCPUs (Intel Xeon).", "r²SCAN single point, 11 runs: from 8 s (8 atoms, 96 k-points) to 55 s (40 atoms, 16 k-points, cell with vacuum) on 4 vCPUs (Intel Xeon), summing to 4.2 min.", "r²SCAN single point (40 atoms, 18 k-points, cell with vacuum): 21 s on 16 vCPUs (Intel Xeon).", "r²SCAN single point with band energies, 3 runs (cell with vacuum): from 19 s (24 atoms, 24 k-points, bands at 26 k-points) to 47 s (40 atoms, 18 k-points, bands at 26 k-points) on 16 vCPUs (Intel Xeon), summing to 1.8 min.", "r²SCAN single point with band energies, 2 runs (8 atoms, bands at 1 k-point): 6 s (45 k-points) and 6 s (54 k-points) on 4 vCPUs (Intel Xeon).", "HSE06 single point with band energies (8 atoms, 45 k-points, bands at 5 k-points): 13 s on 16 vCPUs (AMD EPYC).", "HSE06 single point, 3 runs (cell with vacuum): from 16 s (24 atoms, 4 k-points) to 20 s (16 atoms, 8 k-points) on 16 vCPUs, summing to 55 s.", "Together these used 2.8 vCPU-hours.", "These runs were for 3 cuts of its faces together."]}}